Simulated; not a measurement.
{"formula": "BiSeAt", "space_group": "P3m1", "property": "spin–orbit splittings at the band edges", "method": {"name": "r²SCAN with spin–orbit coupling", "program": "dft", "known_error": "In our tests on 11 semiconductors with no atom heavier than tellurium, r²SCAN's split-off energies were typically 5% under the measured ones (in Carrier and Wei, arXiv:cond-mat/0403409), while its gaps are usually too narrow, and its spin splittings have had only one test against measurement (Sakano et al., arXiv:1205.3005)."}, "notes": ["The bands, and so the gap, were made self-consistent with spin–orbit coupling, with no atom moved.", "Coordinates of k are in the reciprocal axes of the conventional cell.", "The remaining notes are on the crystal's structure and ground state.", "Nearly all the compounds of At from which the hull is built are copies of like elements' compounds, so a missing competing phase is likelier than usual.", "Spin–orbit coupling, left out unless a result names it, is strong in At. In our r²SCAN tests it raised four astatides' formation energies by 0.2 eV per At atom, lowered KAtF₄'s by as much, and narrowed the astatides' gaps by up to 0.9 eV.", "The ground state's two gaps alone don't show whether spin–orbit coupling has inverted the bands.", "Without spin–orbit coupling, the gap in r²SCAN+rVV10 of a compound of Pb, Bi or Po can be far wider than the real one, as it is in PbTe and Bi₂Te₃.", "With spin–orbit coupling a gap in r²SCAN+rVV10 is usually too narrow, unless the bands are inverted, so it needn't be nearer the real one than the gap without."], "caution": "Some of these results are doubtful; see the notes after them.", "values": {"r²SCAN_gap_without_the_coupling_eV": 1.58, "r²SCAN_gap_with_the_coupling_eV": 0.23, "valence_top_at": "A", "conduction_bottom_at": "near k = (0, 0.04, 0.45)", "valence_spin_splitting_meV": 0, "valence_spin_splitting_coefficient_α_eV_Å": "under 0.05", "conduction_spin_splitting_meV": 450, "conduction_spin_splitting_coefficient_α_eV_Å": 4.3}, "structure": {"cell": {"a": 4.251, "c": 6.806}, "sites": [["Bi", "1a", 0, 0, 0], ["Se", "1b", "1/3", "2/3", 0.2174], ["At", "1c", "2/3", "1/3", 0.6736]], "relaxed_in": "r²SCAN+rVV10", "starting_structure": "a guess, made by putting other elements into another crystal's structure, with its cell estimated from like compounds, by learned potentials and a fit to DFT's volumes"}, "ground_state": {"method": "r²SCAN+rVV10", "program": "dft", "energy_above_hull_meV_per_atom": 0, "magnetic_order": "none"}, "notes_on_the_results": {"notes": ["In so narrow a gap the coupling may have inverted the bands, which this calculation doesn't check.", "Without the coupling, the conduction edge at A has three levels within 819 meV. With it, the second pair of levels there lies 1.64 eV higher than the first, and the third 2.26 eV higher. The closest fit to one threefold level has a split-off energy of 1.82 eV. That doesn't count as a value, since levels so far apart may be unrelated, and fit by chance.", "Without the coupling, the valence edge isn't a threefold level that lies clear of the other bands, so it gets no split-off energy.", "Spins at the valence edge: the band's two branches lie within 1 meV of each other. Near A they have no splitting that is linear in k, or one with a coefficient under 0.05 eV Å.", "Spins at the conduction edge: the band's two branches lie 448 meV apart. The edge lies 0.080 Å⁻¹ from A, where time reversal makes them meet, and 142 meV lower than the band there. Near A they part by 2αk, with a linear coefficient α of 4.27 eV Å across [0 0 1] and next to nothing along it. The edge's offset is partly in a direction with less splitting, and parts the levels only as 0.062 Å⁻¹ would at the largest α. The spins circle round the point at right angles to k, in Rashba's pattern. Their component along any one axis makes up at most 50% of their squared length, with each direction of k weighted by its splitting squared. Rashba's pattern makes up 100% of the spins' squared length, with the same weights."]}, "run_times": {"this_property": ["r²SCAN single point, 2 runs (3 atoms): 7 s (108 k-points) and 18 s (450 k-points) on 4 vCPUs (Intel Xeon).", "r²SCAN single point with band energies, 4 runs (3 atoms, 108 k-points): from 6 s (bands at 15 k-points) to 15 s (bands at 41 k-points) on 4 vCPUs (Intel Xeon), summing to 42 s.", "r²SCAN+SOC single point with band energies (3 atoms, 108 k-points, with a search for the band edges over many further k-points): 3.0 min on 4 vCPUs (Intel Xeon).", "Together these used 17 vCPU-minutes."]}}